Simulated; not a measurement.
{"step": "Ni(CH3NC(CH3)NCH2)* → Ni* + CH3NC(CH3)NCH2*", "face": "NiSi(010)", "about": "Part of a network of reactions for the thermal atomic layer deposition of NiSi on itself. The slab was cut from the crystal at rev-vdW-DF2's lattice (a = 5.156, b = 3.364, c = 5.600 Å), and is 6.7 Å thick, with its lowest 40% of atoms held and Ni and Si outermost. In rev-vdW-DF2 its surface energy is 16% above that of the lowest face that was tried, (111), at chemical potentials midway between those of the film's equilibria with its two neighbouring solids. In rev-vdW-DF2's tests of this slab with Cl, CO and an adatom, a finer k-mesh than the energies' moved an energy of adsorption by up to 0.01 eV (0.9%), a wider cell (where the site was the same) by 0.05 eV (3.9%), and more held layers by 0.03 eV (2.3%), where the percentages are of those energies' mean size. Large adsorbates in the wide cell also shift the top atoms sideways, by up to 0.5 Å, which those tests don't cover. ", "method": "Plane-wave PAW DFT in our DFT code. rev-vdW-DF2 made the structures and vibrations, from starts that learned potentials proposed, and r²SCAN+rVV10, optB88-vdW and RPBE are single points on those structures. optB88-vdW is close kin to rev-vdW-DF2, so their agreement shows little, and RPBE has no dispersion, so it binds large fragments too weakly. A star marks what is adsorbed. Each fragment is alone in its cell on a clean face, where a film that grows is crowded and rough. Energies are electronic, with no zero-point energy unless they say so. The slab is Ni40Si40, with its lowest 32 atoms held, in a cell of 1.16 nm² by 25 Å, with a dipole correction. Its k-mesh is 2×2 shifted for structures and 3×3 shifted for energies, which are extrapolated from a Gaussian smearing of 0.2 eV. Each energy had a search for lower electronic states. rev-vdW-DF2's also tested for a magnet, and the other methods have spin only where it found one. Wavenumbers are with the slab held still, so by the reduced mass the stretch of a bond to one of its atoms is too low, by up to about half where that atom is much the lighter. Reactants and products are each at their lowest found, and apart, from runs that aren't among those timed here. Atoms count as bonded within 1.22 times the sum of their covalent radii plus 0.1 Å, and hollows of different stacking aren't told apart.", "search": "The learned potential PET-MAD began 32 scans, and refined the lowest, which it also tried at 24 other places. Another learned potential climbed from 32 copies of the lowest tops. A second search began from a low pose of Ni(CH3NC(CH3)NCH2)* that DFT had relaxed. DFT tried 2 of the lowest paths, and a lower one may exist. Moves between sites and conformers are taken to be faster than the step. One calculator jumped between all these structures, which is the likely cause of any warning on its trajectory's energy.", "known_errors": ["Against 15 barriers of small molecules on Ru, Rh, Ir and NiAl, derived from measurements (three are those of functionals that match molecular beams, one of them RPBE), the mean absolute error was 0.41 eV (46% of the mean size) in rev-vdW-DF2, 0.50 (55%) in r²SCAN+rVV10, 0.35 (39%) in optB88-vdW and 0.16 (18%) in RPBE. On average rev-vdW-DF2 put the 7 from the gas 0.56 eV (77%) too low, the 5 splittings on the surface 0.29 eV (31%) too low and the 3 recombinations 0.28 eV (22%) too high. In rev-vdW-DF2, 29 differences between them of over 0.2 eV (0.87 on average) were 58% off, and 86% had the right sign. So rev-vdW-DF2 missed our pass mark (0.2 eV and 25%, with differences under 50% off and 85% right in sign). RPBE met it. Trends between faces are barely tested. No measured case had a halogen, a precursor or a large ligand, or was on Mo or a silicide.", "In all 26 whole reactions that were checked against tabulated enthalpies (of metal halides, carbonyls and RuO₄), all four methods put the way from the gaseous precursor to the film too far uphill, by a mean 1.6 to 1.9 eV a molecule (47% to 57% of the mean size). Their spread doesn't show this error, and how it's shared among the steps is unknown.", "A random 162 steps were searched again on PET-MAD alone, about three times as hard and from another seed. In rev-vdW-DF2 its top was over 0.1 eV lower (about 14% of a typical barrier) in 24, and that much higher in 11. Only 10 of the lower ones were converged saddles that lead to the products, and those were at most 0.5 eV lower.", "As a test of the program alone, VASP made r²SCAN+rVV10 single points on the same structures for 1099 steps of smaller fragments without spin. Its barriers differed from our DFT code's by a mean 0.004 eV (0.6% of their mean size), and by at most 0.03."], "outcome": "On the lowest proposed path DFT found no saddle, and its start relaxed straight to the products. The top is no stationary point: DFT relaxed it with its reacting coordinates held where PET-MAD's path was highest, and with springs on any other bond within the adsorbate that was about to part.", "top_above_the_reactants_eV": {"r²SCAN+rVV10": 0.4, "optB88-vdW": 0.36, "RPBE": 0.48}, "reaction_energy_eV": {"rev-vdW-DF2": -0.06, "r²SCAN+rVV10": -0.12, "optB88-vdW": -0.05, "RPBE": 0.06, "range": "0.18 eV, of values near zero (0.07 eV without RPBE)", "signs": "differ, but only by RPBE's"}, "rates": {"about": "By transition-state theory, at kT/h over the highest in free energy of the top and the two sides, with no tunnelling, diffusion or count of equivalent paths. Where two fragments meet, a constant is per site, and is to be multiplied by both coverages. The adsorbate's atoms vibrate harmonically on a rigid slab, with imaginary modes and those under 50 cm⁻¹ raised to that, which understates the entropy of what is loosely bound.", "°C": [200, 300, 400], "forward": {"rev-vdW-DF2_zero_point_change_to_the_top_eV": 0.0, "rev-vdW-DF2_prefactor_over_the_top_at_300_°C_per_s": "5.5e+11", "log10_rate_constant_per_s": {"rev-vdW-DF2": [7.8, 8.5, 9.0], "r²SCAN+rVV10": [7.5, 8.3, 8.8], "optB88-vdW": [8.0, 8.6, 9.1], "RPBE": [6.7, 7.6, 8.2], "range": [1.3, 1.0, 0.9], "range_without_RPBE": [0.5, 0.3, 0.3]}}, "backward": {"rev-vdW-DF2_zero_point_change_to_the_top_eV": -0.01, "rev-vdW-DF2_prefactor_over_the_top_at_300_°C_per_s": "1.8e+12", "log10_rate_constant_per_s": {"rev-vdW-DF2": [7.7, 8.5, 9.1], "r²SCAN+rVV10": [6.8, 7.8, 8.5], "optB88-vdW": [7.9, 8.7, 9.2], "RPBE": [7.9, 8.7, 9.2], "range": [1.1, 0.9, 0.7], "range_without_RPBE": [1.1, 0.9, 0.7]}}}, "in_rev-vdW-DF2": {"apart": {"Ni(CH3NC(CH3)NCH2)*": "Ni to 4 Ni and 3 Si; C to 1 Si; N to 1 Si", "Ni*": "Ni to 4 Ni and 3 Si", "CH3NC(CH3)NCH2*": "C to 1 Si; N to 1 Si (×2)"}, "along_the_path": {"top": {"eV_against_the_top_on_the_structures_mesh": 0.0, "parting_Ni1–N11_Å": 2.7, "bonded": "Ni to 4 Ni and 3 Si; C to 1 Si; N to 1 Si (×2)"}, "after": {"eV_against_the_top_on_the_structures_mesh": -0.04, "parting_Ni1–N11_Å": 2.98, "bonded": "Ni to 4 Ni and 3 Si; C to 1 Si; N to 1 Si (×2)"}}, "at_the_top": {"bonds_to_the_slab_Å": {"Ni1–Si(s)": [2.17, 2.21, 2.33], "Ni1–Ni(s)": [2.4, 2.54, 2.57, 2.61], "C2–Si(s)": [1.98], "N5–Si(s)": [1.85], "N11–Si(s)": [1.9]}, "own_bonds_Å": {"C2–N5": 1.48, "N5–C6": 1.34, "C6–C7": 1.5, "C6–N11": 1.35, "N11–C12": 1.48}, "bader_charge_e": -1.82, "bader_charges_e": {"Ni1": -0.36, "C2": -0.28, "N5": -1.4, "C6": 1.0, "C7": 0.02, "N11": -1.34, "C12": 0.31}, "work_function_eV": {"clean": 5.01, "with_it": 3.72}, "d_band_centre_of_the_bonded_atoms_when_clean_eV": -2.02, "largest_move_of_a_slab_atom_Å": 0.39, "wavenumbers_cm-1": "56 82 129 158 174 202 212 227 239 255 261 288 367 402 509 534 557 628 712 839 931 999 1010 1083 1091 1124 1147 1174 1343 1364 1387 1396 1412 1434 1442 1451 1471 2917 2927 2940 2999 3001 3027 3032 3066", "structure_Å": "Ni1 0.00 0.00 0.41; C2 -0.86 -5.06 1.70; H3 -1.46 -5.31 2.58; H4 0.13 -5.55 1.79; N5 -0.70 -3.60 1.54; C6 -1.27 -2.73 2.39; C7 -1.56 -3.16 3.80; H8 -2.63 -3.43 3.91; H9 -0.95 -4.02 4.09; H10 -1.36 -2.34 4.50; N11 -1.61 -1.49 2.00; C12 -2.13 -0.55 3.01; H13 -3.03 -0.96 3.50; H14 -2.42 0.38 2.49; H15 -1.37 -0.30 3.76; Si(s) 1.08 0.05 -1.65; Ni(s) -0.52 -1.62 -1.51; Ni(s) -1.11 0.97 -1.65; Si(s) 0.19 2.14 0.10; Si(s) -2.01 -0.90 0.23; Ni(s) 1.82 -1.50 -0.05; Ni(s) 2.35 1.03 -0.07; Si(s) -1.80 -5.65 0.07; Si(s) 0.27 -3.15 0.03"}}, "notes": ["Another path has a saddle in rev-vdW-DF2, at +0.37 eV from this top."], "run_times": ["a search for a fragment's poses with the learned potential PET-MAD (95 atoms): 1,220 s on 16 vCPUs (Intel Xeon).", "a search for a step's saddles with the learned potential PET-MAD, 2 runs (95 atoms): 1,301 to 1,305 s each on 16 vCPUs (Intel Xeon).", "rev-vdW-DF2 search for a saddle and its ends in our DFT code, with the learned potential PET-MAD choosing the steps, 2 runs (95 atoms): 814 to 1,875 s each on 16 vCPUs (AMD EPYC, Intel Xeon).", "rev-vdW-DF2 relaxation of a slab in our DFT code (80 atoms): 40 s on 16 vCPUs (Intel Xeon).", "rev-vdW-DF2 single point on a slab in our DFT code, with a search for lower electronic states, 3 runs (80 to 95 atoms): 38 to 545 s each on 16 vCPUs (AMD EPYC, Intel Xeon).", "r²SCAN+rVV10 single point on a slab in our DFT code, with a search for lower electronic states, 2 runs (80 to 95 atoms): 246 to 477 s each on 16 vCPUs (Intel Xeon).", "optB88-vdW single point on a slab in our DFT code, with a search for lower electronic states, 2 runs (80 to 95 atoms): 35 to 46 s each on 16 vCPUs (AMD EPYC).", "RPBE single point on a slab in our DFT code, with a search for lower electronic states, 2 runs (80 to 95 atoms): 28 to 36 s each on 16 vCPUs (AMD EPYC).", "searches for saddles and their ends with a learned potential, and not DFT (95 atoms): 43 s on one shared H100.", "rev-vdW-DF2 force constants of an adsorbate by finite differences in our DFT code, 3 runs (95 atoms): 422 to 927 s each on 16 vCPUs (AMD EPYC, Intel Xeon)."]}